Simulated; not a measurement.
{"film": "amorphous Ga–Zn oxide (Ga:Zn = 1:2)", "defect": "an oxygen vacancy", "method": "Plane-wave PAW DFT in VASP 6.6.1, with the potentials In_d, Ga_d_GW, Zn, O and H, at 450 eV, in a periodic amorphous cell of about 72 metal atoms, made self-consistent at the one k-point (¼, ¼, ¼). Each run begins with a rough one in PBEsol, which in a charged cell gives a BRMIX warning, as it starts from neutral atoms. Every run is a single point at a structure that r²SCAN relaxed in our DFT code, in a cell that a learned potential had quenched. A defect's structure is a minimum from a search about one site. It needn't be the lowest there, nor its charge the stable one. The cell has one defect for about 100 O, and a uniform background cancels any charge. Its O are matched to the perfect film's by the least movement, which also names any vacant site, and a distance from the defect is from the nearest of that site and its H. r²SCAN and LAK are meta-GGAs, and HSE06 is a screened hybrid. A shift is a core electron's binding energy, as XPS sees it, less its element's mean in the perfect cell. An initial-state shift has no hole, and is that of the depth of r²SCAN's 1s level, for the metals too. A shift with the hole comes from the cost in total energy of taking an electron from one atom's O 1s, In 3d, Ga 2p or Zn 2p shell and out of the cell, while the valence electrons relax, without spin, and the atoms and the other core electrons are held. That cost less the 1s level's depth is set against its mean over eight O, or two atoms of that metal, drawn at random from the perfect cell, and the difference is added to the initial-state shift. A defect's cell is aligned with the perfect one on the levels of the half of the atoms that lie furthest from the defect. The atoms described are any hydroxyl's O, the nearest metal to any H on metal and, where electrons are trapped, the nearby metal or pair of metals whose spheres gain most s electrons in r²SCAN. Beside an H, those must also match the metals that hold the electrons in our DFT code. If that leaves no O or no metal, the most changed one is added, which is that within 4 Å whose 1s level the defect moves most, up or down. In, Ga and Zn count as bonded to O within 2.65, 2.35 and 2.5 Å, and to H within 2.45, 2.2 and 2.25, and H to O within 1.3.", "film's_making": "The film is modelled by 7 cubic, periodic and stoichiometric cells of 156 atoms, with no surface and no hydrogen of their own. A learned potential cooled each from a melt, at 30 K/ps from 1,900 to 700 K, at no pressure. Most compositions were cooled more slowly, but those like this one then tend to crystallise. 1 more of this film's cells was dropped for beginning to crystallise. r²SCAN relaxed the cells to zero pressure, though a cube keeps a shear stress of about 1 GPa, and aged them: it put a vacancy (neutral, and +2) or a proton at each O, or a hydride beside each metal atom, relaxed, undid that and relaxed again, and kept any form that was over 0.04 eV lower with no O–O or metal–metal bond. A wider search can still find lower ones. A sputtered or ALD film isn't made so, and its structure may differ.", "known_errors": "An initial-state shift can have the wrong sign beside a defect: in our first 450 or so defects, r²SCAN's hole added 0.4 to 1.0 eV at a hydroxyl, and took 0.3 to 1.0 eV from a metal with trapped electrons, 0.2 ± 0.1 from a hydride's metal and 0.1 ± 0.2 from an O beside a vacancy. Beside a charged defect that was alone, with no free carriers, the shifts would be roughly 0.2 eV higher for each positive charge and lower for each negative one, which can be 100% of them, and that isn't added. The few drawn atoms leave the zero of the shifts with a hole unsure by about 0.04 eV, or 8% of a shift of 0.5 eV. In five defects' cells, a cutoff of 600 eV or four k-points moved r²SCAN's shifts by at most 0.01 eV, or 2% of their mean size. Between gases, such shifts were within about 5% of those of PySCF with all electrons, though each metal had only two or three gases. No larger cell was tried, and no second code has repeated a film.", "lab_check": "Against hydroxyls' measured O 1s shifts in eight crystalline hydroxides and oxyhydroxides, r²SCAN's were 14% (0.16 eV) off on average, mostly too small, which passes our bar of 25%. LAK's and HSE06's were 12% off. In amorphous InGaZnO₄, ZnGa₂O₄ and ZnAl₂O₄, seven separations of O 1s from a metal's line, less the same in that metal's own oxide, were 92% (0.23 eV) off in r²SCAN, which misses that bar, though the sources themselves scatter by 0.1 to 0.3 eV. The shifts of metal–metal bonds in GaSe and InSe had the right sign and were 33% too small, but are too few for a test. No shift at a vacancy or a hydride was checked.", "series": "XPS shifts: oxygen vacancies in amorphous Ga–Zn oxide (Ga:Zn = 1:2)", "cell": {"name": "cell 7, site 107, from a later search", "atoms_with_no_defect": "Ga24 Zn48 O84", "side_Å": 12.62, "film's_density_g/cm³": 5.14}, "charge": "+2", "metals_about_the_vacant_site_in_the_perfect_film": "GaZn2", "atoms_within_4_Å_of_the_defect_or_described_below,_by_their_numbers_in_this_cell,_xyz_in_Å": "the vacant site: 0.00 0.00 0.00; Zn 32: 1.08 -1.05 -1.20; O 150: 1.25 -1.48 0.64; Ga 18: 1.62 0.14 1.43; O 147: 1.70 1.71 0.36; Zn 40: -0.91 1.26 -2.03; O 96: 0.70 0.33 -2.48; O 93: -2.62 0.92 -1.35; Ga 15: 0.50 3.16 0.24; O 121: 0.99 0.15 3.09; O 95: -0.43 3.10 -1.34; O 108: -1.95 -0.88 2.71; O 86: 0.46 -2.63 -2.34; O 140: -0.24 3.29 1.88; Ga 13: 1.82 -3.18 1.25; O 90: 3.48 0.43 1.72; O 135: 2.78 -1.64 -2.20; Ga 11: -0.63 -0.39 3.85; Zn 65: -3.26 2.29 -0.20", "about_this_form": ["The perfect film here is a lower form of the cell, to which the search for this defect led, though the drawn atoms are the first form's.", "The film doesn't go back once this defect is undone, so its changes include a lasting rearrangement."], "atoms": [{"line": "O 1s of atom 150", "is": "the most changed O within 4 Å", "neighbours_(and_how_many_O_each_metal_has)": "Ga at 1.84 Å (4 O), Zn at 1.89 Å (4 O), Ga at 1.90 Å (4 O)", "from_the_defect_Å": 2.04, "in_the_perfect_film": "Ga at 1.78 Å (4 O), Ga at 1.80 Å (4 O), Zn at 2.44 Å (5 O)", "moved_from_there_Å": 1.91, "initial-state_shift_in_r²SCAN_eV": 0.95, "of_which_the_change_from_the_perfect_film_eV": 1.34, "shift_with_the_hole_eV": {"r²SCAN": 1.18, "LAK": 1.21, "HSE06": 1.25}}, {"line": "Zn 2p of atom 32", "is": "the most changed metal within 4 Å", "neighbours": "O at 1.89, 1.92, 2.04 and 2.06 Å; nearest metal Zn at 2.51 Å", "from_the_defect_Å": 1.93, "in_the_perfect_film": "O at 1.94, 1.95, 1.96 and 2.08 Å; nearest metal Zn at 2.73 Å", "moved_from_there_Å": 1.5, "initial-state_shift_in_r²SCAN_eV": 0.61, "of_which_the_change_from_the_perfect_film_eV": 0.69, "shift_with_the_hole_eV": {"r²SCAN": 0.57, "LAK": 0.53, "HSE06": 0.59}}], "other_atoms_within_4_Å": {"columns": "the atom (and its neighbours), its distance from the defect in Å, its initial-state shift in r²SCAN, and the change in that from the perfect film, in eV", "rows": ["Ga 18 (4 O) 2.17 0.56 0.64", "O 147 (Ga3, was Ga2Zn) 2.44 0.86 0.85", "Zn 40 (4 O) 2.56 -0.06 0.30", "O 96 (Zn4) 2.60 0.08 0.30", "O 93 (Zn4) 3.09 -0.76 0.15", "Ga 15 (4 O) 3.21 0.22 0.36", "O 121 (Ga2Zn, was Ga2Zn2) 3.25 -0.18 0.09", "O 95 (Ga2Zn) 3.41 0.27 0.33", "O 108 (Ga2Zn, was Ga3Zn) 3.45 -0.50 -0.84", "O 86 (GaZn3, was GaZn2) 3.55 -0.02 0.21", "O 140 (GaZn2) 3.79 -0.12 -0.09", "Ga 13 (4 O) 3.87 0.79 0.50", "O 90 (Ga2Zn, was GaZn2) 3.90 0.60 0.74", "O 135 (GaZn3, was GaZn2) 3.91 0.04 0.15", "Ga 11 (4 O, was 5 O) 3.92 -0.08 -0.36", "Zn 65 (4 O) 3.99 -0.54 -0.04"]}, "initial-state_shifts_in_r²SCAN_of_the_cell's_83_O": {"mean_change_from_the_perfect_film_of_the_11_within_4_Å_eV": 0.3, "greatest_eV": {"here": 0.95, "at_the_same_sites_in_the_perfect_film": 0.78}, "number_over_+0.8_eV": {"here": 4, "at_the_same_sites_in_the_perfect_film": 0}}, "rough_addition_to_the_shifts_beside_the_defect_if_it_were_alone,_with_no_background_or_free_carriers,_as_a_point_charge_in_the_film's_calculated_static_permittivity_eV": 0.5, "mean_seconds_for_one_hole_on_16_vCPUs,_with_the_last_two_starting_from_r²SCAN's_orbitals": {"the start in PBEsol": 136, "r²SCAN": 204, "LAK": 202, "HSE06": 1754}, "run_times": ["r²SCAN ground state, with core levels and field gradients, in VASP, 2 runs (155 to 156 atoms): 368 to 645 s each on 16 vCPUs (AMD EPYC).", "single points with a core hole in r²SCAN, then LAK, then HSE06, in VASP, 2 runs (155 atoms): 2,157 to 2,438 s each on 16 vCPUs (AMD EPYC, Intel Xeon).", "LAK ground state, with core levels and field gradients, in VASP (155 atoms): 623 s on 16 vCPUs (AMD EPYC).", "HSE06 ground state, with core levels and field gradients, in VASP (155 atoms): 2,871 s on 16 vCPUs (Intel Xeon)."]}